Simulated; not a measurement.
{"formula": "La3CoO6", "space_group": "Cmc2_1", "property": "band gap", "method": {"name": "HSE06, without phonons or spin–orbit coupling", "program": "dft", "known_error": "In our tests on 44 magnetic insulators of 3d metals, HSE06 missed the measured gap, mostly an edge of absorption, by 0.7 eV on average, and was usually too wide."}, "notes": ["The least direct gap is taken within one spin.", "HSE06's band edges were sought on its k-mesh, at points where the ground state's bands lie at or near their edges, and where its own levels pointed to a narrower gap. So a place that symmetry doesn't fix is usually taken from those bands, and is only rough.", "Excitations within a partly filled d shell can absorb light far below this gap.", "Coordinates of k are in the reciprocal axes of the conventional cell.", "The remaining notes are on the crystal's structure and ground state.", "r²SCAN+U can choose the wrong magnetic order, or give one to a crystal that really has none."], "structure": {"cell": {"a": 9.418, "b": 11.808, "c": 5.691}, "sites": [["La", "4a", 0, 0.1055, 0], ["La", "8b", 0.1972, 0.3898, 0.0411], ["Co", "4a", 0, 0.3144, 0.5754], ["O", "4a", 0, 0.2847, 0.2601], ["O", "4a", 0, 0.4524, 0.7223], ["O", "8b", 0.1514, 0.2403, 0.7472], ["O", "8b", 0.1593, 0.012, 0.2746]], "relaxed_in": "r²SCAN+U (U = 2.3 eV on Co)", "starting_structure": "a calculated one from the Open Quantum Materials Database"}, "values": {"band_gap_eV": 3.3, "gap_type": "indirect, but nearly direct", "valence_top_at": "near k = (0, 0.35, 0)", "conduction_bottom_at": "Γ", "least_direct_gap_eV": 3.32, "least_direct_gap_at": "near k = (0, 0.35, 0)", "sizes_of_the_largest_moments_within_atomic_spheres_μB": {"Co": 2.85, "O": 0.26}}, "ground_state": {"method": "r²SCAN+U", "program": "dft", "energy_above_hull_meV_per_atom": 9, "band_gap_eV": 1.98, "magnetic_order": "ferromagnetic"}, "notes_on_the_results": {"notes": ["At their nearest, the two edges' k-points lie 0.19 Å⁻¹ apart.", "Both edges belong to the minority spin."]}, "run_times": {"this_property": ["HSE06 single point with band energies (20 atoms, 36 k-points, bands at 7 k-points, spin-polarised): 2.3 min on 16 vCPUs (AMD EPYC)."]}}